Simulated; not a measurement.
{"formula": "NaSrMg2F7", "space_group": "Imma", "property": "relaxed structure and formation energy", "method": {"name": "r²SCAN", "program": "dft", "known_error": "On oxides and halides in our tests, it missed measured formation enthalpies by 0.07 eV per atom and volumes by 1% on average. Its competing phases and elements may have used any of our builds. Put on one zero, their energies agreed within 0.13 meV per atom in nine of ten, but about one magnetic run in fifty ended in another state."}, "notes": ["A learned potential took the relaxation's first steps, and DFT finished it. No distortion of lower symmetry was looked for, except any that an order of spins or orbitals brings, so the crystal may be unstable against one.", "The hull is built from a list of measured and predicted phases of these elements, in the same method. Most of those were relaxed by a learned potential and then loosely by DFT, which in a few left the potential's cell as it was.", "A label such as Mg1 counts that element's sites, in the structure's order.", "The formation energy is relative to bcc Na, fcc Sr (ferromagnetic in r²SCAN, unlike the real metal; the moments lower that metal by about 8 meV per Sr atom), hcp Mg and F₂ molecules.", "Our list of phases has no other structure of this formula, so none was compared.", "The relaxed crystal is itself among the listed phases, one from the Materials Project.", "The gap of a halide in r²SCAN is typically 25 to 35% too narrow, by our tests."], "values": {"formation_energy_eV_per_atom": -3.782, "energy_above_hull_meV_per_atom": 17, "cohesive_energy_eV_per_atom": 4.91, "band_gap_eV": 7.41, "gap_is_direct": false, "least_direct_gap_eV": 7.51, "density_g_per_cm3": 3.44, "volume_Å3_per_atom": 12.81, "magnetic_order": "none", "dimensions_of_bonding": 3, "is_polar": false, "nearest_neighbours_Å": {"Mg–F": 1.99, "Na–F": 2.17, "Sr–F": 2.34}, "neighbours": {"Na": "8 F (2 at 2.17, 2 at 2.61 and 4 at 2.66 Å, the nearest two 180° apart)", "Sr": "8 F (2 at 2.34, 4 at 2.55 and 2 at 2.58 Å)", "Mg1 and Mg2": "6 F at 1.99 to 2.00 Å [MgF₆ octahedron, angles 84 to 96°]", "F1": "2 Na at 2.17 Å and 2 Sr at 2.34 Å", "F2": "2 Mg at 2.00 Å (139° apart) and 2 Na at 2.61 Å", "F3": "2 Mg at 1.99 Å (132° apart) and 2 Sr at 2.58 Å", "F4": "2 Mg at 1.99 Å (135° apart), 1 Sr at 2.55 Å and 1 Na at 2.66 Å"}, "shortest_distances_of_other_pairs_Å": {"Na–Na": 3.63, "Sr–Mg": 3.63, "Mg–Mg": 3.63, "Na–Sr": 3.67, "Na–Mg": 3.67, "Sr–Sr": 3.75}, "lowest_mixture_of_other_formulas": [{"formula": "NaMgF3", "space_group": "Pnma", "share_of_atoms": 0.455, "formation_energy_eV_per_atom": -3.513, "structure_is_from": "the Materials Project"}, {"formula": "MgF2", "space_group": "P4_2/mnm", "share_of_atoms": 0.273, "formation_energy_eV_per_atom": -3.835, "structure_is_from": "the Materials Project"}, {"formula": "SrF2", "space_group": "Fm-3m", "share_of_atoms": 0.273, "formation_energy_eV_per_atom": -4.24, "structure_is_from": "the Materials Project"}], "energy_above_that_mixture_meV_per_atom": 17}, "structure": {"cell": {"a": 7.259, "b": 7.498, "c": 10.353}, "sites": [["Na", "4c", 0.25, 0.25, 0.25], ["Sr", "4a", 0, 0, 0], ["Mg", "4b", 0, 0, 0.5], ["Mg", "4d", 0.25, 0.25, 0.75], ["F", "4e", 0, 0.25, 0.135], ["F", "4e", 0, 0.25, 0.4316], ["F", "4e", 0, 0.25, 0.8286], ["F", "16j", 0.2021, 0.0556, 0.624]], "relaxed_in": "r²SCAN", "before_relaxation": {"source": "a calculated one from the Materials Project", "space_group": "Imma", "cell": {"a": 7.365, "b": 7.618, "c": 10.505}, "sites": [["Na", "4c", 0.25, 0.25, 0.25], ["Sr", "4a", 0, 0, 0], ["Mg", "4b", 0, 0, 0.5], ["Mg", "4d", 0.25, 0.25, 0.75], ["F", "4e", 0, 0.25, 0.1321], ["F", "4e", 0, 0.25, 0.4314], ["F", "4e", 0, 0.25, 0.8283], ["F", "16j", 0.2026, 0.0564, 0.6233]]}}, "notes_on_the_results": {"notes": ["Through its 8 F, Na shares edges with 2 Na, 4 Sr and 6 Mg. Through its 8 F, Sr shares edges with 4 Na, 2 Sr and 6 Mg. Through its 6 F, Mg1 shares edges with 4 Na and 2 Sr, and corners with 6 Mg (Mg–F–Mg 135 to 139°). Through its 6 F, Mg2 shares edges with 2 Na and 4 Sr, and corners with 6 Mg (Mg–F–Mg 132 to 135°).", "No moments survive from a start with parallel spins.", "The band gap is indirect, from the zone-boundary point k = (0, 0, 1) to Γ. The least direct gap lies at Γ. Here k is in the reciprocal axes of the conventional cell."]}, "run_times": {"relaxation_and_ground_state": ["The learned potential PET-MAD, first guess at the structure, which DFT may not use (22 atoms): 15 s on 4 vCPUs (AMD EPYC).", "r²SCAN single point, 2 runs (22 atoms): 19 s (5×5×5 k-mesh) and 46 s (45 k-points, spin-polarised) on 4 vCPUs (Intel Xeon).", "r²SCAN relaxation (22 atoms, 45 k-points, 5 steps): 7 s on 16 vCPUs (Intel Xeon).", "r²SCAN single point with band energies (22 atoms, 45 k-points, bands at 55 k-points): 12 s on 16 vCPUs (Intel Xeon).", "r²SCAN single point with band energies (22 atoms, 45 k-points, bands at 11 k-points): 17 s on 4 vCPUs (Intel Xeon).", "Together these used 12 vCPU-minutes."]}}